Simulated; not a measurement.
{"material": "amorphous In₇₆Sn₁₇Hf₇ oxide", "nominal_atomic_percent": {"Hf": 2.67, "In": 29.01, "O": 61.83, "Sn": 6.49}, "how_its_cells_were_made": "The learned potential PET-MAD-S 1.6 cooled 6 melts of about 99 atoms (starting temperature 3300 to 3600 K) at 72 to 660 K/ps, with its pressure corrected to DFT's, to 45% of their starting temperature, and then to 300 K in a few ps. VASP, in r²SCAN+rVV10 without spin, then relaxed each glass's atoms and volume at 0 K. Springs kept the hot anions from pairing. So fast a quench leaves more disorder than a real glass has, and the composition may really crystallise or unmix.", "cells": 6, "density": {"method": "The volume that VASP's r²SCAN+rVV10 gave after the learned potential's quench.", "known_error": "It was 4% from the measured density (root mean square) in 45 oxide glasses and dense films.", "g_per_cm3": 6.97}, "thermal_conductivity": {"method": "Calculated by the harmonic theory of Allen and Feldman, in r²SCAN+rVV10 without spin, by our plane-wave PAW DFT code. That relaxed each cell's atoms again at its volume, to 0.003 eV/Å, and found its force constants by perturbation theory, at 500 eV and Γ. They were interpolated to 4×4×4 wavevectors, with the long-ranged forces of the Born charges. A mode's diffusivity sums its couplings to the others by the heat flux, and we gave that sum's delta function a Gaussian's standard deviation of 0.98 to 1 meV, which is four spacings of the lower half of the modes. The modes have Bose–Einstein statistics, and the structure is frozen at every temperature. Anharmonicity, the long free paths of sound waves, any electrons' heat and a film's interfaces are left out.", "known_error": "It usually reads low, and it failed its check on films. For about 55 bulk oxide glasses at room temperature, it gave a median 0.8 of the measured value, and 0.65 to 1.1 for eight in ten. About a quarter of those were measured as diffusivities, which we multiplied by our own heat capacities. For 19 oxide and nitride films the median was 0.8 too, but that range was 0.5 to 1.6, and it predicted the changes between one laboratory's films no better than assuming none. In–Zn and In–Ga–Zn oxides read 0.45 to 0.75, and no oxide of Hf or Zr could be checked. Other temperatures are nearly unchecked, and the cold values can be much lower still, as Si₃N₄'s was at 100 K.", "numerical_tests": "In tests on three to fourteen oxide cells each, other k-points, a higher cutoff or HSE06 moved the value at 300 K by under 2%. Twice the atoms moved Al₂O₃'s by 2%, and SiO₂'s by −1 ± 8%. VASP's force constants, with our own sum, agreed within 3% in two cells.", "cautions": ["Some of these results are doubtful; see the notes after them."], "at_300_k_w_per_m_k": 0.783, "its_standard_error_over_the_cells": 0.009, "by_cell_at_300_k_w_per_m_k": {"1": 0.8, "2": 0.804, "3": 0.756, "4": 0.774, "5": 0.803, "6": 0.76}, "thermal_diffusivity_at_300_k_mm2_per_s": 0.319, "by_temperature_w_per_m_k": {"100 K": 0.435, "150 K": 0.573, "200 K": 0.669, "250 K": 0.736, "300 K": 0.783, "400 K": 0.839, "500 K": 0.869, "600 K": 0.887}, "notes_on_the_results": {"cautions": ["In cell 6, the Bragg reflections are near or over our limit for a glass, so there may be some crystalline order.", "In cell 4, some interpolated modes away from Γ are imaginary, and are left out."]}}, "minimum_thermal_conductivity": {"method": "Cahill and Pohl's formula, for comparison, with the speeds of sound from Voigt's averages of VASP's r²SCAN+rVV10 elastic constants. For those a learned potential proposed how the ions follow a strain.", "known_error": "For about 75 oxides and nitrides, the value at 300 K was a median 1.0 times the measured one, and 0.7 to 1.6 for eight in ten. Such cells' Young's moduli average about a fifth under the measured ones, so the speeds are probably a tenth low.", "longitudinal_and_transverse_speeds_km_per_s": [4.84, 2.4], "at_300_k_w_per_m_k": 0.87, "at_high_temperature_w_per_m_k": 0.96}, "thermodynamics": {"method": "Our harmonic sums over the same r²SCAN+rVV10 modes of our DFT code, at constant volume.", "known_error": "They weren't checked against measurements. They leave out anharmonicity, expansion, the glass transition and the configurational entropy.", "heat_capacity_j_per_g_k": {"100 K": 0.159, "150 K": 0.23, "200 K": 0.284, "250 K": 0.324, "300 K": 0.352, "400 K": 0.387, "500 K": 0.407, "600 K": 0.418}, "vibrational_entropy_at_300_k_j_per_k_and_mole_of_atoms": 22.1, "zero_point_energy_mev_per_atom": 61.8}, "vibrations": {"method": "Our sums over the same harmonic r²SCAN+rVV10 modes and Allen–Feldman diffusivities of our DFT code, with the cells pooled. A participation ratio is 1 where all atoms share a mode's energy equally.", "known_error": "They weren't checked against measurements. In four cells of various glasses, VASP's wavenumbers agreed within about 5 cm⁻¹ (root mean square). So small a cell describes the lowest band poorly, and overstates a localised mode's participation ratio.", "columns": ["per cent of the modes", "their mean diffusivity in mm²/s", "per cent of the conductivity at 300 K", "their mean participation ratio at Γ", "per cent of the infrared intensity at Γ, by the Born charges of every cell"], "by_wavenumber_per_cm": {"0 to 50": [2.1, 0.791, 6.7, 0.21, 0.5], "50 to 100": [9.7, 0.462, 17.6, 0.27, 1.2], "100 to 150": [11.7, 0.409, 18.6, 0.31, 2.3], "150 to 200": [9.9, 0.366, 13.6, 0.36, 4.5], "200 to 250": [8.9, 0.262, 8.4, 0.37, 6.2], "250 to 300": [7.3, 0.202, 5.1, 0.33, 9.3], "300 to 350": [6.2, 0.22, 4.4, 0.27, 10.5], "350 to 400": [6.3, 0.246, 4.7, 0.25, 14.2], "400 to 450": [6.7, 0.281, 5.4, 0.28, 17.2], "450 to 500": [6.9, 0.279, 5.1, 0.27, 11.4], "500 to 550": [6.2, 0.263, 3.9, 0.26, 7.8], "550 to 600": [6.0, 0.246, 3.3, 0.24, 5.4], "600 to 650": [5.1, 0.193, 1.9, 0.18, 4.8], "650 to 700": [4.1, 0.132, 1.0, 0.12, 2.8], "700 to 750": [2.4, 0.051, 0.2, 0.06, 1.5], "750 to 800": [0.5, 0.006, 0.0, 0.03, 0.3]}}, "dielectric_response": {"method": "Perturbation theory in r²SCAN+rVV10 by our DFT code, on a shifted 2×2×2 mesh, with the ions' part from the harmonic modes at Γ. One soft mode can dominate that part in a cell, so these are medians over every cell.", "known_error": "These weren't themselves checked against measurements. In 356 oxide cells both constants were a median 2% above those of a method in VASP, whose static constant erred by about 25% against measured oxides. That one was 1.6 to 1.8 times too high for five of nine films with much La or Zr, and only 0.4 to 0.6 of the four highest measured constants, those of Nb₂O₅, SrTa₂O₆, LaLuO₃ and a bismuth borate.", "electronic_dielectric_constant": 4.39, "static_dielectric_constant": 16.8, "mean_born_charges_e": {"Hf": 4.87, "In": 3.3, "O": -2.17, "Sn": 3.94}}, "notes_on_the_results": {"remarks": ["3 of the 6 melts showed Bragg peaks at first, and ended amorphous only when cooled again, faster."]}, "run_times": ["r²SCAN+rVV10 relaxation, perturbation theory with a field and Allen–Feldman sums in our DFT code, 6 runs (97 to 102 atoms): 599 to 728 s each on 16 vCPUs (AMD EPYC)."]}